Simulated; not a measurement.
{"series": "recombinative desorption, as the reaction changes (crystal: Si; face: (001)-2×1; cover of the other sites: H; site: neighbouring atoms of two dimers in one row; site's atoms: Si and C)", "what_changes": "the reaction", "about": "These values are gathered from the members' own records, and the series may have further members that aren't given here. A pair of members is compared in the methods that have both. The methods disagree on it if two put it in opposite orders, each by more than any stated margin, and it's otherwise too close to tell if one is within that margin. Signs are counted likewise. A percentage is null where the mean size is within the margin. Agreement between methods doesn't show that they're right.", "quantities": [{"quantity": "the barrier from the lowest earlier minimum on the surface to the saddle, in eV", "methods_and_checks": [{"for": ["Cl* + H* → HCl(g), at neighbouring atoms of two dimers in one row (Si–Cl and C–H)"], "about": "Plane-wave PAW DFT on slabs in the DFT code, with no zero-point terms. A learned potential proposed the structures, r²SCAN+rVV10 converged them, and any other method is a single point on those. This sort of step missed our check against measurements. Against 6 measured barriers to the desorption of H₂ from Si, Ge and diamond, and of HCl and HBr from Ge, with zero-point terms added and the lowest of our mechanisms for each, r²SCAN+rVV10 was off by 0.33 eV on average (15% of their mean size), and too high in 4. On the same structures the error was 0.34 eV (15%) in HSE06-D3(BJ), 0.43 eV (19%) in rev-vdW-DF2, 0.49 eV (21%) in RPBE. Of 8 differences over 0.3 eV between those cases, r²SCAN+rVV10 had the right sign in 8, and was off by 0.63 eV (39%) on average. Most of the references rest on desorption peaks with an assumed prefactor, and are uncertain by about 15%. The largest misses, on diamond, are each for one mechanism. RPBE has no dispersion term, so can put a state that dispersion binds, as it does a large adsorbed molecule, far too high. The methods' agreement is therefore also counted without it."}, {"for": ["H* + H* → H₂(g), at neighbouring atoms of two dimers in one row (Si–H and C–H)"], "about": "Plane-wave PAW DFT on slabs in the DFT code, with no zero-point terms. A learned potential proposed the structures, r²SCAN+rVV10 converged them, and any other method is a single point on those. This sort of step missed our check against measurements. Against 6 measured barriers to the desorption of H₂ from Si, Ge and diamond, and of HCl and HBr from Ge, with zero-point terms added and the lowest of our mechanisms for each, r²SCAN+rVV10 was off by 0.33 eV on average (15% of their mean size), and too high in 4. On the same structures the error was 0.34 eV (15%) in HSE06-D3(BJ), 0.43 eV (19%) in rev-vdW-DF2, 0.49 eV (21%) in RPBE. Of 8 differences over 0.3 eV between those cases, r²SCAN+rVV10 had the right sign in 8, and was off by 0.63 eV (39%) on average. Most of the references rest on desorption peaks with an assumed prefactor, and are uncertain by about 15%. The largest misses, on diamond, are each for one mechanism. RPBE has no dispersion term, so can put a state that dispersion binds, as it does a large adsorbed molecule, far too high. The methods' agreement is therefore also counted without it. A value “on a cluster” is a hybrid's on the slab, corrected to the named method on a cluster that is cut from it, and so isn't independent of that hybrid's."}], "members": [{"member": "Cl* + H* → HCl(g), at neighbouring atoms of two dimers in one row (Si–Cl and C–H)", "note": "Its own record lists a doubt. Its saddle is very loose, or another motion's.", "r²SCAN+rVV10": 3.38, "HSE06-D3(BJ)": 3.47, "rev-vdW-DF2": 3.27, "RPBE": 3.29}, {"member": "H* + H* → H₂(g), at neighbouring atoms of two dimers in one row (Si–H and C–H)", "r²SCAN+rVV10": 3.15, "CCSD(T) on a cluster": 3.36, "HSE06-D3(BJ)": 3.22, "rev-vdW-DF2": 2.9, "RPBE": 2.98, "ωB97M-V on a cluster": 3.64}], "agreement": {"margin": 0.03, "all methods but RPBE and CCSD(T) on a cluster and ωB97M-V on a cluster": {"on_each_member's_sign": {"agree": 2, "disagree": 0}, "on_each_pair's_order": {"agree": 1, "disagree": 0}}, "all methods": {"on_each_member's_sign": {"agree": 2, "disagree": 0}, "on_each_pair's_order": {"agree": 1, "disagree": 0}}, "HSE06-D3(BJ) against r²SCAN+rVV10": {"on_each_member's_sign": {"agree": 2, "disagree": 0}, "on_each_pair's_order": {"agree": 1, "disagree": 0}, "mean_difference": 0.08, "mean_absolute_difference_as_percent_of_the_mean_size": 2.5, "mean_absolute_difference_in_changes_between_members_as_percent_of_their_mean_size": 8.7}, "rev-vdW-DF2 against r²SCAN+rVV10": {"on_each_member's_sign": {"agree": 2, "disagree": 0}, "on_each_pair's_order": {"agree": 1, "disagree": 0}, "mean_difference": -0.18, "mean_absolute_difference_as_percent_of_the_mean_size": 5.5, "mean_absolute_difference_in_changes_between_members_as_percent_of_their_mean_size": 60.9}, "RPBE against r²SCAN+rVV10": {"on_each_member's_sign": {"agree": 2, "disagree": 0}, "on_each_pair's_order": {"agree": 1, "disagree": 0}, "mean_difference": -0.13, "mean_absolute_difference_as_percent_of_the_mean_size": 4.0, "mean_absolute_difference_in_changes_between_members_as_percent_of_their_mean_size": 34.8}}}, {"quantity": "the largest rise on the whole way from the reactants to the products, any desorption included, in eV", "methods_and_checks": [{"for": ["Cl* + H* → HCl(g), at neighbouring atoms of two dimers in one row (Si–Cl and C–H)"], "about": "Plane-wave PAW DFT on slabs in the DFT code, with no zero-point terms. A learned potential proposed the structures, r²SCAN+rVV10 converged them, and any other method is a single point on those. This sort of step missed our check against measurements. Against 6 measured barriers to the desorption of H₂ from Si, Ge and diamond, and of HCl and HBr from Ge, with zero-point terms added and the lowest of our mechanisms for each, r²SCAN+rVV10 was off by 0.33 eV on average (15% of their mean size), and too high in 4. On the same structures the error was 0.34 eV (15%) in HSE06-D3(BJ), 0.43 eV (19%) in rev-vdW-DF2, 0.49 eV (21%) in RPBE. Of 8 differences over 0.3 eV between those cases, r²SCAN+rVV10 had the right sign in 8, and was off by 0.63 eV (39%) on average. Most of the references rest on desorption peaks with an assumed prefactor, and are uncertain by about 15%. The largest misses, on diamond, are each for one mechanism. RPBE has no dispersion term, so can put a state that dispersion binds, as it does a large adsorbed molecule, far too high. The methods' agreement is therefore also counted without it."}, {"for": ["H* + H* → H₂(g), at neighbouring atoms of two dimers in one row (Si–H and C–H)"], "about": "Plane-wave PAW DFT on slabs in the DFT code, with no zero-point terms. A learned potential proposed the structures, r²SCAN+rVV10 converged them, and any other method is a single point on those. This sort of step missed our check against measurements. Against 6 measured barriers to the desorption of H₂ from Si, Ge and diamond, and of HCl and HBr from Ge, with zero-point terms added and the lowest of our mechanisms for each, r²SCAN+rVV10 was off by 0.33 eV on average (15% of their mean size), and too high in 4. On the same structures the error was 0.34 eV (15%) in HSE06-D3(BJ), 0.43 eV (19%) in rev-vdW-DF2, 0.49 eV (21%) in RPBE. Of 8 differences over 0.3 eV between those cases, r²SCAN+rVV10 had the right sign in 8, and was off by 0.63 eV (39%) on average. Most of the references rest on desorption peaks with an assumed prefactor, and are uncertain by about 15%. The largest misses, on diamond, are each for one mechanism. RPBE has no dispersion term, so can put a state that dispersion binds, as it does a large adsorbed molecule, far too high. The methods' agreement is therefore also counted without it. A value “on a cluster” is a hybrid's on the slab, corrected to the named method on a cluster that is cut from it, and so isn't independent of that hybrid's."}], "members": [{"member": "Cl* + H* → HCl(g), at neighbouring atoms of two dimers in one row (Si–Cl and C–H)", "note": "Its own record lists a doubt.", "r²SCAN+rVV10": 3.59, "HSE06-D3(BJ)": 3.72, "rev-vdW-DF2": 3.46, "RPBE": 3.29}, {"member": "H* + H* → H₂(g), at neighbouring atoms of two dimers in one row (Si–H and C–H)", "r²SCAN+rVV10": 3.15, "CCSD(T) on a cluster": 3.36, "HSE06-D3(BJ)": 3.22, "rev-vdW-DF2": 2.9, "RPBE": 2.98, "ωB97M-V on a cluster": 3.64}], "agreement": {"margin": 0.03, "all methods but RPBE and CCSD(T) on a cluster and ωB97M-V on a cluster": {"on_each_member's_sign": {"agree": 2, "disagree": 0}, "on_each_pair's_order": {"agree": 1, "disagree": 0}}, "all methods": {"on_each_member's_sign": {"agree": 2, "disagree": 0}, "on_each_pair's_order": {"agree": 1, "disagree": 0}}, "HSE06-D3(BJ) against r²SCAN+rVV10": {"on_each_member's_sign": {"agree": 2, "disagree": 0}, "on_each_pair's_order": {"agree": 1, "disagree": 0}, "mean_difference": 0.1, "mean_absolute_difference_as_percent_of_the_mean_size": 3.0, "mean_absolute_difference_in_changes_between_members_as_percent_of_their_mean_size": 13.6}, "rev-vdW-DF2 against r²SCAN+rVV10": {"on_each_member's_sign": {"agree": 2, "disagree": 0}, "on_each_pair's_order": {"agree": 1, "disagree": 0}, "mean_difference": -0.19, "mean_absolute_difference_as_percent_of_the_mean_size": 5.6, "mean_absolute_difference_in_changes_between_members_as_percent_of_their_mean_size": 27.3}, "RPBE against r²SCAN+rVV10": {"on_each_member's_sign": {"agree": 2, "disagree": 0}, "on_each_pair's_order": {"agree": 1, "disagree": 0}, "mean_difference": -0.235, "mean_absolute_difference_as_percent_of_the_mean_size": 7.0, "mean_absolute_difference_in_changes_between_members_as_percent_of_their_mean_size": 29.5}}}, {"quantity": "the reaction energy, in eV", "methods_and_checks": [{"for": ["Cl* + H* → HCl(g), at neighbouring atoms of two dimers in one row (Si–Cl and C–H)"], "about": "Plane-wave PAW DFT on slabs in the DFT code, with no zero-point terms. A learned potential proposed the structures, r²SCAN+rVV10 converged them, and any other method is a single point on those. This sort of step missed our check against measurements. Against 6 measured barriers to the desorption of H₂ from Si, Ge and diamond, and of HCl and HBr from Ge, with zero-point terms added and the lowest of our mechanisms for each, r²SCAN+rVV10 was off by 0.33 eV on average (15% of their mean size), and too high in 4. On the same structures the error was 0.34 eV (15%) in HSE06-D3(BJ), 0.43 eV (19%) in rev-vdW-DF2, 0.49 eV (21%) in RPBE. Of 8 differences over 0.3 eV between those cases, r²SCAN+rVV10 had the right sign in 8, and was off by 0.63 eV (39%) on average. Most of the references rest on desorption peaks with an assumed prefactor, and are uncertain by about 15%. The largest misses, on diamond, are each for one mechanism. RPBE has no dispersion term, so can put a state that dispersion binds, as it does a large adsorbed molecule, far too high. The methods' agreement is therefore also counted without it."}, {"for": ["H* + H* → H₂(g), at neighbouring atoms of two dimers in one row (Si–H and C–H)"], "about": "Plane-wave PAW DFT on slabs in the DFT code, with no zero-point terms. A learned potential proposed the structures, r²SCAN+rVV10 converged them, and any other method is a single point on those. This sort of step missed our check against measurements. Against 6 measured barriers to the desorption of H₂ from Si, Ge and diamond, and of HCl and HBr from Ge, with zero-point terms added and the lowest of our mechanisms for each, r²SCAN+rVV10 was off by 0.33 eV on average (15% of their mean size), and too high in 4. On the same structures the error was 0.34 eV (15%) in HSE06-D3(BJ), 0.43 eV (19%) in rev-vdW-DF2, 0.49 eV (21%) in RPBE. Of 8 differences over 0.3 eV between those cases, r²SCAN+rVV10 had the right sign in 8, and was off by 0.63 eV (39%) on average. Most of the references rest on desorption peaks with an assumed prefactor, and are uncertain by about 15%. The largest misses, on diamond, are each for one mechanism. RPBE has no dispersion term, so can put a state that dispersion binds, as it does a large adsorbed molecule, far too high. The methods' agreement is therefore also counted without it. A value “on a cluster” is a hybrid's on the slab, corrected to the named method on a cluster that is cut from it, and so isn't independent of that hybrid's."}], "members": [{"member": "Cl* + H* → HCl(g), at neighbouring atoms of two dimers in one row (Si–Cl and C–H)", "note": "Its own record lists a doubt.", "r²SCAN+rVV10": 3.59, "HSE06-D3(BJ)": 3.72, "rev-vdW-DF2": 3.46, "RPBE": 3.16}, {"member": "H* + H* → H₂(g), at neighbouring atoms of two dimers in one row (Si–H and C–H)", "r²SCAN+rVV10": 2.74, "HSE06-D3(BJ)": 2.89, "rev-vdW-DF2": 2.61, "RPBE": 2.49}], "agreement": {"margin": 0.03, "all methods but RPBE": {"on_each_member's_sign": {"agree": 2, "disagree": 0}, "on_each_pair's_order": {"agree": 1, "disagree": 0}}, "all methods": {"on_each_member's_sign": {"agree": 2, "disagree": 0}, "on_each_pair's_order": {"agree": 1, "disagree": 0}}, "HSE06-D3(BJ) against r²SCAN+rVV10": {"on_each_member's_sign": {"agree": 2, "disagree": 0}, "on_each_pair's_order": {"agree": 1, "disagree": 0}, "mean_difference": 0.14, "mean_absolute_difference_as_percent_of_the_mean_size": 4.4, "mean_absolute_difference_in_changes_between_members_as_percent_of_their_mean_size": 2.4}, "rev-vdW-DF2 against r²SCAN+rVV10": {"on_each_member's_sign": {"agree": 2, "disagree": 0}, "on_each_pair's_order": {"agree": 1, "disagree": 0}, "mean_difference": -0.13, "mean_absolute_difference_as_percent_of_the_mean_size": 4.1, "mean_absolute_difference_in_changes_between_members_as_percent_of_their_mean_size": 0.0}, "RPBE against r²SCAN+rVV10": {"on_each_member's_sign": {"agree": 2, "disagree": 0}, "on_each_pair's_order": {"agree": 1, "disagree": 0}, "mean_difference": -0.34, "mean_absolute_difference_as_percent_of_the_mean_size": 10.7, "mean_absolute_difference_in_changes_between_members_as_percent_of_their_mean_size": 21.2}}}]}